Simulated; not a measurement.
{"step": "CO* → C* + O*", "face": "NiSi₂(111)", "about": "Part of a network of reactions for the thermal atomic layer deposition of NiSi2 on itself. The slab was cut from the crystal at rev-vdW-DF2's lattice (a = 5.437 Å), and is 10.9 Å thick, with its lowest 50% of atoms held and Si outermost. In rev-vdW-DF2 it had the lowest surface energy of 18 endings of 9 low-index faces that aren't polar, each in its smallest cell, at chemical potentials midway between those of the film's equilibria with its two neighbouring solids. In rev-vdW-DF2's tests of this slab with Cl, CO and an adatom, a finer k-mesh than the energies' moved an energy of adsorption by up to 0.02 eV (2.5%), a wider cell (where the site was the same) by 0.009 eV (1.1%), and more held layers by 0.01 eV (1.2%), where the percentages are of those energies' mean size.", "method": "Plane-wave PAW DFT in our DFT code. rev-vdW-DF2 made the structures and vibrations, from starts that learned potentials proposed, and r²SCAN+rVV10, optB88-vdW and RPBE are single points on those structures. optB88-vdW is close kin to rev-vdW-DF2, so their agreement shows little, and RPBE has no dispersion, so it binds large fragments too weakly. A star marks what is adsorbed. Each fragment is alone in its cell on a clean face, where a film that grows is crowded and rough. Energies are electronic, with no zero-point energy unless they say so. The slab is Ni36Si72, with its lowest 54 atoms held, in a cell of 1.15 nm² by 25 Å, with a dipole correction. Its k-mesh is 2×2 shifted for structures and 3×3 shifted for energies, which are extrapolated from a Gaussian smearing of 0.2 eV. Each energy had a search for lower electronic states. rev-vdW-DF2's also tested for a magnet, and the other methods have spin only where it found one. Wavenumbers are with the slab held still, so by the reduced mass the stretch of a bond to one of its atoms is too low, by up to about half where that atom is much the lighter. Reactants and products are each at their lowest found, and apart, from runs that aren't among those timed here. Free molecules and solids were relaxed in rev-vdW-DF2 too, in cells and meshes of their own, and each method has one cutoff for them and the slab. Atoms count as bonded within 1.22 times the sum of their covalent radii plus 0.1 Å, and hollows of different stacking aren't told apart.", "search": "The learned potential PET-MAD began 18 scans and 40 guesses with the bonds half made, and refined the lowest, which it also tried at 24 other places. Another learned potential climbed from 32 copies of the lowest tops. DFT tried 1 of the lowest paths, and a lower one may exist. Moves between sites and conformers are taken to be faster than the step. One calculator jumped between all these structures, which is the likely cause of any warning on its trajectory's energy.", "known_errors": ["Against 15 barriers of small molecules on Ru, Rh, Ir and NiAl, derived from measurements (three are those of functionals that match molecular beams, one of them RPBE), the mean absolute error was 0.41 eV (46% of the mean size) in rev-vdW-DF2, 0.50 (55%) in r²SCAN+rVV10, 0.35 (39%) in optB88-vdW and 0.16 (18%) in RPBE. On average rev-vdW-DF2 put the 7 from the gas 0.56 eV (77%) too low, the 5 splittings on the surface 0.29 eV (31%) too low and the 3 recombinations 0.28 eV (22%) too high. In rev-vdW-DF2, 29 differences between them of over 0.2 eV (0.87 on average) were 58% off, and 86% had the right sign. So rev-vdW-DF2 missed our pass mark (0.2 eV and 25%, with differences under 50% off and 85% right in sign). RPBE met it. Trends between faces are barely tested. No measured case had a halogen, a precursor or a large ligand, or was on Mo or a silicide.", "A random 162 steps were searched again on PET-MAD alone, about three times as hard and from another seed. In rev-vdW-DF2 its top was over 0.1 eV lower (about 14% of a typical barrier) in 24, and that much higher in 11. Only 10 of the lower ones were converged saddles that lead to the products, and those were at most 0.5 eV lower.", "As a test of the program alone, VASP made r²SCAN+rVV10 single points on the same structures for 1099 steps of smaller fragments without spin. Its barriers differed from our DFT code's by a mean 0.004 eV (0.6% of their mean size), and by at most 0.03."], "outcome": "The top is a saddle that was converged on DFT's forces, with a negative curvature along its mode. DFT relaxations from its two sides gave the structures before and after it. Those could stop at 0.05 eV/Å, so either may be a shelf and no true minimum.", "top_above_the_reactants_eV": {"rev-vdW-DF2": 1.52, "r²SCAN+rVV10": 1.75, "optB88-vdW": 1.42, "RPBE": 1.74, "range": "0.33 eV, 21% of their mean size (0.33 eV without RPBE)"}, "top_above_the_free_molecule_eV": {"rev-vdW-DF2": 1.26, "r²SCAN+rVV10": 1.44, "optB88-vdW": 1.16, "RPBE": 1.77, "range": "0.61 eV, 43% of their mean size (0.28 eV without RPBE)", "signs": "agree"}, "reaction_energy_eV": {"rev-vdW-DF2": 0.62, "r²SCAN+rVV10": 0.91, "optB88-vdW": 0.46, "RPBE": 0.69, "range": "0.45 eV, 67% of their mean size (0.45 eV without RPBE)", "signs": "agree"}, "rates": {"about": "By transition-state theory, at kT/h over the highest in free energy of the top and the two sides, with no tunnelling, diffusion or count of equivalent paths. Where two fragments meet, a constant is per site, and is to be multiplied by both coverages. The adsorbate's atoms vibrate harmonically on a rigid slab, with imaginary modes and those under 50 cm⁻¹ raised to that, which understates the entropy of what is loosely bound.", "°C": [200, 300, 400], "forward": {"rev-vdW-DF2_zero_point_change_to_the_top_eV": -0.05, "rev-vdW-DF2_prefactor_over_the_top_at_300_°C_per_s": "5.2e+11", "log10_rate_constant_per_s": {"rev-vdW-DF2": [-4.0, -1.3, 0.7], "r²SCAN+rVV10": [-6.4, -3.2, -1.0], "optB88-vdW": [-3.0, -0.4, 1.4], "RPBE": [-6.3, -3.1, -0.9], "range": [3.4, 2.8, 2.4], "range_without_RPBE": [3.4, 2.8, 2.4]}}, "backward": {"rev-vdW-DF2_zero_point_change_to_the_top_eV": -0.02, "rev-vdW-DF2_prefactor_over_the_top_at_300_°C_per_s": "3.5e+12", "log10_rate_constant_per_s": {"rev-vdW-DF2": [3.2, 4.8, 6.0], "r²SCAN+rVV10": [3.9, 5.4, 6.5], "optB88-vdW": [2.5, 4.3, 5.5], "RPBE": [1.6, 3.6, 4.9], "range": [2.3, 1.8, 1.6], "range_without_RPBE": [1.4, 1.1, 1.0]}}, "from_the_gas": {"about": "Of an ideal gas that is trapped at every collision, and then either leaves or takes this step, on 15 sites a nm².", "collisions_per_site_and_s_at_10_Pa": [15000.0, 14000.0, 13000.0], "log10_chance_per_collision": {"rev-vdW-DF2": [-17.1, -14.7, -13.0], "r²SCAN+rVV10": [-19.0, -16.3, -14.3], "optB88-vdW": [-16.1, -13.8, -12.2], "RPBE": [-22.6, -19.2, -16.8], "range": [6.5, 5.4, 4.6], "range_without_RPBE": [2.9, 2.5, 2.1]}}}, "in_rev-vdW-DF2": {"apart": {"CO*": "C to 1 Si", "C*": "C to 1 Ni and 3 Si", "O*": "O to 1 Si"}, "along_the_path": {"before": {"eV_against_the_top_on_the_structures_mesh": -1.35, "parting_C1–O2_Å": 1.4, "bonded": "C to 1 Ni and 2 Si; O to 1 Si"}, "top": {"eV_against_the_top_on_the_structures_mesh": 0.0, "parting_C1–O2_Å": 2.42, "bonded": "C to 1 Ni and 2 Si; O to 1 Si"}, "after": {"eV_against_the_top_on_the_structures_mesh": -0.31, "parting_C1–O2_Å": 3.54, "bonded": "C to 1 Ni and 3 Si; O to 1 Si"}}, "at_the_top": {"bonds_to_the_slab_Å": {"C1–Si(s)": [1.87, 1.87], "C1–Ni(s)": [1.93], "O2–Si(s)": [1.58]}, "bader_charge_e": -2.78, "bader_charges_e": {"C1": -1.48, "O2": -1.3}, "work_function_eV": {"clean": 4.74, "with_it": 5.34}, "d_band_centre_of_the_bonded_atoms_when_clean_eV": -2.67, "largest_move_of_a_slab_atom_Å": 0.31, "wavenumbers_cm-1": "261i 130 189 463 685 780", "structure_Å": "C1 0.00 0.00 0.77; O2 1.96 -1.13 1.60; Ni(s) 0.60 -0.35 -1.04; Si(s) 0.48 1.73 0.22; Si(s) -1.26 -1.28 0.22; Si(s) 2.44 -1.41 0.12"}}, "notes": ["No barrier was sought between the gas and its adsorbed state."], "run_times": ["a search for a fragment's poses with the learned potential PET-MAD (110 atoms): 289 s on 16 vCPUs (AMD EPYC).", "a search for a step's saddles with the learned potential PET-MAD (110 atoms): 3,112 s on 16 vCPUs (AMD EPYC).", "rev-vdW-DF2 search for a saddle and its ends in our DFT code, with the learned potential PET-MAD choosing the steps (110 atoms): 798 s on 16 vCPUs (Intel Xeon).", "rev-vdW-DF2 relaxation of a slab in our DFT code (108 atoms): 33 s on 16 vCPUs (AMD EPYC).", "rev-vdW-DF2 single point on a slab in our DFT code, with a search for lower electronic states, 3 runs (108 to 110 atoms): 17 to 436 s each on 16 vCPUs (AMD EPYC).", "r²SCAN+rVV10 single point on a slab in our DFT code, with a search for lower electronic states, 2 runs (108 to 110 atoms): 141 to 194 s each on 16 vCPUs (AMD EPYC).", "optB88-vdW single point on a slab in our DFT code, with a search for lower electronic states, 2 runs (108 to 110 atoms): 29 to 63 s each on 16 vCPUs (AMD EPYC).", "RPBE single point on a slab in our DFT code, with a search for lower electronic states, 2 runs (108 to 110 atoms): 36 to 63 s each on 16 vCPUs (AMD EPYC).", "searches for saddles and their ends with a learned potential, and not DFT (110 atoms): 15 s on one shared H100.", "rev-vdW-DF2 force constants of an adsorbate by finite differences in our DFT code (110 atoms): 148 s on 16 vCPUs (AMD EPYC)."]}